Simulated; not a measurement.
{"material": "amorphous SiSnO₄ on 4H-SiC", "family": "amorphous insulators on GaN and silicon carbide", "design": {"channel": "4H-SiC", "host": "Si", "guest": "Sn", "share": 0.5, "nitrogen": 0}, "what": "band alignment of amorphous SiSnO₄ on 4H-SiC(0001)", "method": "The line-up is the mean of 10 stacks in r²SCAN, and the insulator's edges are the median of 6 vibrating cells in dielectric-dependent PBE0. All were quenched with the learned potential PET-MAD. The channel's edges are HSE06's, with spin–orbit coupling. The code is our DFT code, but for the channel's lattice and spin–orbit shift and the permittivity, which are VASP's. The interfaces are abrupt, with no interlayer. A stack has a gap if r²SCAN gives it over 0.3 eV at its one k-point. The others are averaged in, and the barriers are unsound if they are the majority. The optical permittivity is from r²SCAN in VASP.", "check_against_measurements": {"summary": "Barriers for holes were compared with 18 photoemission values from three groups, mostly of simple oxides on GaN. A change of insulator within one group's values was 0.63 eV off, against 1.03 eV for predicting no change, but among the metal oxides alone it was hardly better than predicting no change. Barriers for electrons failed the same check (1.6 eV off, no better than no change), and oxynitrides, the interface's own dipole and the other properties are unchecked.", "properties": {"barrier for holes": {"bar": "missed, with an error in a change of 0.63 eV, where 0.5 was allowed and predicting no change gives 1.03", "least_change_taken_as_resolved": "0.65 eV"}}, "failed": {"barrier for electrons": "an error in a change of 1.63 eV, against a bar of 0.50 and 1.60 for predicting no change"}}, "known_limit": "Against 12 measured cases on GaN and SiC, ten of this method's conduction edges were within about 0.8 eV, as often high as low. MgO's was about 3 eV too low, and that of an oxide of Al and Ti 1.5 eV too high. So a change in the barrier for electrons between insulators was no better than predicting none.", "caveats": ["By our own rule, a cell is partly crystallised if its cations' strongest Bragg peak is over half a perfect crystal's. Glassy ones have 0.15 to 0.4 of it, and some lie between.", "The hybrid's gaps of these glasses can miss those of real films by about 2 eV either way. Silica's is 9.9 eV against a measured 8.9 (Afanas'ev and Stesmans, 2000), and MgO's barriers on GaN are 2.3 eV for holes and 0.1 for electrons, against a measured 1.2 and 2.8 (Supardan and colleagues, 2019)."], "against_photoemission": "This very pair wasn't compared. In the check's SiO₂ on 4H-SiC, the insulator's conduction edge over the channel's valence edge is 0.13 eV above one group's measured value, and the barrier for holes is 0.88 eV above one group's measured value. This design may miss by another amount.", "percent_of_stacks_with_a_gap": 40.0, "channel_gap_ev": 3.137, "values": {"electron_barrier_ev": null, "hole_barrier_ev": null, "insulator_gap_ev": 5.559, "density_g_cm3": 3.737, "optical_permittivity": 2.69}, "standard_errors_of_sampling": {"electron_barrier_ev": 0.236, "hole_barrier_ev": 0.238, "insulator_gap_ev": 0.043, "density_g_cm3": 0.04, "optical_permittivity": 0.03}, "partly_crystallised_but_counted_with_the_rest": {"stacks": "0 of 10", "cells_of_the_glass": "0 of 6"}, "definitions": "The barrier for holes is the channel's valence edge less the insulator's, and that for electrons is the insulator's conduction edge less the channel's. By our own rule, the glass's valence edge passes over one filled level for every 20 anions, which in oxides usually puts it 0.2 to 0.7 eV under the highest, and with nitrogen can put it further. Its conduction edge passes over up to as many empty levels that are spread over fewer than ten atoms.", "notes_on_the_results": {"why_null": "Most of this design's stacks have no gap, so charge can cross their interfaces and pin the line-up. The mean barriers are left null, as are those of each stack with no gap."}, "run_times": ["r²SCAN and HSE06 on the channel's crystal in our DFT code (8 atoms): 8 s on 16 vCPUs (Intel Xeon).", "melt, quench and vibrations of the glass with PET-MAD, 6 runs (114 atoms): 2,376 to 2,597 s each on 4 vCPUs (AMD EPYC).", "r²SCAN relaxation of the glass in our DFT code, 6 runs (114 atoms): 171 to 1,532 s each on 16 vCPUs (AMD EPYC, Intel Xeon).", "levels of the glass in our DFT code, once with HSE06 and twice with dielectric-dependent PBE0, 6 runs (114 atoms): 334 to 746 s each on 16 vCPUs (AMD EPYC, Intel Xeon).", "melt and quench of the insulator on the channel with PET-MAD, 10 runs (288 atoms): 1,012 to 2,187 s each on 16 vCPUs (AMD EPYC, Intel Xeon).", "r²SCAN relaxation of the stack in our DFT code, 10 runs (384 atoms): 265 to 891 s each on 16 vCPUs (AMD EPYC, Intel Xeon)."]}